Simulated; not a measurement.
{"formula": "BiTeI", "space_group": "P3m1", "property": "Seebeck coefficient against doping and temperature", "of": {"carriers": "holes"}, "method": {"name": "Boltzmann equation at a constant relaxation time, on HSE06's bands with spin–orbit coupling, as our own script fitted them to its levels and r²SCAN's", "program": "The DFT code and BoltzTraP2 26.3.1", "known_error": "In our tests on 16 doped crystals with gaps under 1 eV in r²SCAN, it missed 66 measured coefficients by 20 μV/K in the median, and nine in ten by under 70."}, "notes": ["BoltzTraP2 interpolated the bands from 348 k-points that symmetry leaves distinct, and misses further points near the edges by about 5 meV.", "The undoped values hang on the gap, and the coefficient above all on the assumption that electrons and holes have the same relaxation time. At 300 K they hold only for a perfect crystal, since a real one's defects can outnumber so few carriers.", "Each mass is that of one parabolic band with as many holes and the same conductivity or Seebeck coefficient. Those are of the holes alone, and count the undoped crystal's own among them.", "The values without an axis are for grains of all orientations side by side.", "While one sign of carrier conducts, the coefficient depends on how the relaxation time changes with energy, and not on its length. The second set of values has scattering in proportion to the density of states, which in doped crystals missed measurements by more, nearly always falling short, and sometimes had the wrong sign.", "Doping only moves the Fermi level in the static crystal's bands, which is crude at 10²¹ per cm³. Phonon drag and polarons are left out, and whether the crystal can be so doped or so heated isn't calculated.", "The remaining notes are on the crystal's structure and ground state.", "The ground state's two gaps alone don't show whether spin–orbit coupling has inverted the bands.", "Without spin–orbit coupling, the gap in r²SCAN+rVV10 of a compound of Pb, Bi or Po can be far wider than the real one, as it is in PbTe and Bi₂Te₃.", "With spin–orbit coupling a gap in r²SCAN+rVV10 is usually too narrow, unless the bands are inverted, so it needn't be nearer the real one than the gap without."], "caution": "Some of these results are doubtful; see the notes after them.", "values": {"net_doping_per_cm3": [1e+18, 1e+19, 1e+20, 1e+21], "seebeck_coefficient_microvolt_per_K": {"300 K": [397, 205, 76, 35], "600 K": [340, 312, 158, 70], "900 K": [-15, 290, 224, 103]}, "seebeck_coefficient_with_scattering_by_density_of_states_microvolt_per_K": {"300 K": [359, 165, 20, 4], "600 K": [158, 234, 65, 9], "900 K": [-178, 100, 111, 18]}, "seebeck_coefficient_by_axis_microvolt_per_K": {"a": {"300 K": [396, 203, 75, 35], "600 K": [321, 310, 158, 69], "900 K": [-49, 274, 222, 101]}, "c": {"300 K": [404, 212, 79, 35], "600 K": [441, 320, 162, 73], "900 K": [258, 368, 230, 112]}}, "conductivity_over_relaxation_time_1e18_per_ohm_m_s": {"300 K": [0.083, 0.8, 6.0, 38], "600 K": [0.086, 0.65, 5.5, 36], "900 K": [0.41, 0.64, 4.8, 33]}, "conductivity_over_relaxation_time_by_axis_1e18_per_ohm_m_s": {"a": {"300 K": [0.1, 0.99, 7.3, 46], "600 K": [0.11, 0.8, 6.7, 43], "900 K": [0.55, 0.8, 5.8, 40]}, "c": {"300 K": [0.042, 0.4, 3.3, 21], "600 K": [0.041, 0.34, 3.0, 20], "900 K": [0.14, 0.32, 2.7, 19]}}, "undoped_seebeck_coefficient_microvolt_per_K": {"300 K": -136, "600 K": -91, "900 K": -75}, "undoped_seebeck_coefficient_with_scattering_by_density_of_states_microvolt_per_K": {"300 K": -370, "600 K": -255, "900 K": -204}, "undoped_seebeck_coefficient_by_axis_microvolt_per_K": {"a": {"300 K": -181, "600 K": -125, "900 K": -107}, "c": {"300 K": 210, "600 K": 187, "900 K": 210}}, "undoped_conductivity_over_relaxation_time_1e18_per_ohm_m_s": {"300 K": 0.00042, "600 K": 0.061, "900 K": 0.43}, "undoped_conductivity_over_relaxation_time_by_axis_1e18_per_ohm_m_s": {"a": {"300 K": 0.00055, "600 K": 0.082, "900 K": 0.57}, "c": {"300 K": 0.00014, "600 K": 0.02, "900 K": 0.13}}, "undoped_carriers_of_each_sign_per_cm3": {"300 K": 2000000000000000.0, "600 K": 3.5e+17, "900 K": 2.9e+18}, "fermi_level_below_the_valence_band_top_eV": {"300 K": [-0.06, 0.0, 0.13, 0.36], "600 K": [-0.18, -0.06, 0.09, 0.35], "900 K": [-0.24, -0.15, 0.04, 0.32]}, "conductivity_mass_in_electron_masses": {"300 K": [0.34, 0.35, 0.47, 0.75], "600 K": [0.43, 0.44, 0.51, 0.79], "900 K": [0.53, 0.54, 0.59, 0.84]}, "seebeck_mass_in_electron_masses": {"300 K": [0.47, 0.46, 0.57, 1.2], "600 K": [0.56, 0.57, 0.71, 1.2], "900 K": [0.74, 0.75, 0.85, 1.2]}, "highest_power_factor_over_relaxation_time_1e10_W_per_m_K2_s": {"300 K": 6.9, "600 K": 20, "900 K": 36}, "doping_at_that_power_factor_per_cm3": {"300 K": 4e+20, "600 K": 5e+20, "900 K": 7e+20}, "seebeck_coefficient_at_that_power_factor_microvolt_per_K": {"300 K": 59, "600 K": 99, "900 K": 121}, "with_a_coefficient_of_at_least_100_microvolt_per_K": {"highest_power_factor_over_relaxation_time_1e10_W_per_m_K2_s": {"300 K": 3.5, "600 K": 20}, "doping_at_that_power_factor_per_cm3": {"300 K": 2e+19, "600 K": 5e+20}, "seebeck_coefficient_at_that_power_factor_microvolt_per_K": {"300 K": 156, "600 K": 100}}, "gap_of_these_bands_eV": 0.44}, "structure": {"cell": {"a": 4.357, "c": 7.012}, "sites": [["Bi", "1a", 0, 0, 0], ["Te", "1b", "1/3", "2/3", 0.2426], ["I", "1c", "2/3", "1/3", 0.7005]], "relaxed_in": "r²SCAN+rVV10", "starting_structure": "a calculated one from the Materials Project"}, "ground_state": {"method": "r²SCAN+rVV10", "program": "dft", "energy_above_hull_meV_per_atom": 0, "magnetic_order": "none"}, "notes_on_the_results": {"notes": ["The bands are r²SCAN's, corrected by a fit to HSE06's own levels at 57 k-points. Near the edges the fit misses a point that is left out of it by about 2 meV, on average.", "The bands have a gap of 0.44 eV, against a gap of 0.36 eV in r²SCAN with spin–orbit coupling.", "Within 0.3 eV of their top, the valence bands have maxima at a point near k = (0.03, 0.02, 0.5) (one valley, in one spin–orbit branch) and at a point near k = (0.09, 0, 0.35) (6 valleys, in one spin–orbit branch, 0.22 eV lower). Here k is in the reciprocal axes of the conventional cell. Valleys with a barrier of under 15 meV between them count as one. Where the coupling parts the spins, a valley that is named for a point may lie beside it.", "The undoped crystal's own electrons and holes change the coefficient by 10 μV/K or more up to 10¹⁸ per cm³ at 600 K and up to 10¹⁹ at 900 K, and the second set's often at heavier doping and lower temperature too. Those values, of which some even have their sign reversed, hang on the gap, and on giving electrons and holes the same relaxation time.", "The highest power factor is sought among the dopings of 10¹⁷ to 10²¹ per cm³ that give the coefficient the carriers' own sign, and leave the Fermi level within 0.5 eV of the gap. At 300 and 600 K its coefficient is under 100 μV/K in size, so the carriers' own conduction of heat would leave a poor thermoelectric."]}, "run_times": {"this_property": ["r²SCAN single point, 2 runs (3 atoms): 4 s (108 k-points) and 10 s (450 k-points) on 4 vCPUs (Intel Xeon 6975P-C).", "r²SCAN single point with band energies, 6 runs (3 atoms, 108 k-points): from 4 s (bands at 3 k-points) to 10 s (bands at 19 k-points) on 4 vCPUs, summing to 40 s.", "r²SCAN+SOC single point with band energies, 5 runs (3 atoms, 108 k-points): from 11 s (bands at 5 k-points) to 36 s (bands at 69 k-points) on 4 vCPUs (Intel Xeon), summing to 1.8 min.", "r²SCAN+SOC single point with band energies, 2 runs (3 atoms, 108 k-points): 20 s (bands at 147 k-points) and 36 s (bands at 112 k-points) on 16 vCPUs (Intel Xeon).", "Gaussian-process model of a hybrid's correction to the bands, 3 runs: 1 to 2 s each on 4 vCPUs (AMD EPYC), summing to 5 s.", "HSE06+SOC single point with band energies, 2 runs (3 atoms, 75 k-points, light settings): 2.1 min (bands at 20 k-points) and 2.9 min (bands at 25 k-points) on 16 vCPUs (Intel Xeon).", "BoltzTraP2, band interpolation and Boltzmann transport (3 atoms, 8 bands, 348 irreducible k-points): 16 s on 4 vCPUs (AMD EPYC).", "BoltzTraP2, band interpolation and search for valleys (3 atoms, 8 bands, 348 irreducible k-points): 14 s on 4 vCPUs (AMD EPYC).", "Together these used 1.8 vCPU-hours."]}}